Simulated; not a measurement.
{"formula": "PbFeGe3O7(OH)2·H2O", "space_group": "P2_1/m", "property": "a calculation that gave no result", "of": {"calculation": "Bader's analysis"}, "method": {"name": "Bader's analysis, for the crystal as relaxed in r²SCAN+U (U = 2.5 eV on Fe)", "program": "dft"}, "notes": ["The remaining notes are on the crystal's structure and ground state.", "In our tests on oxides, the gap in r²SCAN with a U missed measured ones by 0.5 eV on average, and was about as often too wide as too narrow.", "With spin–orbit coupling a gap in r²SCAN+U is usually too narrow, so it needn't be nearer the real one than the gap without.", "r²SCAN+U can choose the wrong magnetic order, or give one to a crystal that really has none."], "caution": "The crystal's structure or ground state is in some doubt; see the notes after the results.", "structure": {"cell": {"a": 5.414, "b": 13.59, "c": 5.91, "beta": 111.95}, "sites": [["Pb", "2e", 0.3234, 0.25, 0.149], ["Fe", "2a", 0, 0, 0], ["Ge", "2d", 0.5, 0, 0.5], ["Ge", "4f", 0.0023, 0.629, 0.4639], ["O", "2e", 0.0735, 0.25, 0.4739], ["O", "2e", 0.6835, 0.25, 0.9559], ["O", "4f", 0.1387, 0.1129, 0.8514], ["O", "4f", 0.1596, 0.0616, 0.3749], ["O", "4f", 0.3468, 0.6111, 0.5999], ["O", "4f", 0.3965, 0.5565, 0.1893], ["H", "4f", 0.3457, 0.6906, 0.1447], ["H", "4f", 0.4552, 0.0601, 0.867]], "relaxed_in": "r²SCAN+U (U = 2.5 eV on Fe)", "starting_structure": "a calculated one from the Materials Project"}, "ground_state": {"method": "r²SCAN+U", "program": "dft", "energy_above_hull_meV_per_atom": 0, "magnetic_order": "antiferromagnetic"}, "notes_on_the_results": {"notes": ["The DFT code has no result, since this run didn't finish.", "The remaining notes are on the crystal's structure and ground state.", "The ground state's band edges weren't searched for again with spin–orbit coupling, so its gap with that may be too wide."]}, "run_times": {"this_calculation": ["r²SCAN+U single point with Bader charges, stopped by an error, 2 runs (76 atoms, 48 k-points, spin-polarised): 7.6 to 8.4 min each on 16 vCPUs (AMD EPYC).", "r²SCAN+U single point with Bader charges, stopped by an error (76 atoms, 48 k-points, spin-polarised): 13 min on 32 vCPUs (AMD EPYC).", "Together these used 11 vCPU-hours."]}}